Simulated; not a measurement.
{"formula": "TbAc2InO6", "space_group": "P2_1/c", "property": "refractive index and optical absorption", "method": {"name": "r²SCAN by independent particles, moved to HSE06's gap, without excitons, local fields, phonons or spin–orbit coupling", "program": "our DFT code", "known_error": "We have no test with 4f electrons held in the core, and in our tests on 54 other crystals with direct gaps over 1.2 eV, it missed the refractive index measured below the gap by 3% on average."}, "notes": ["The 4f electrons of Tb are held in the core, so every transition from or to them is missing, and the real crystal can absorb light below these onsets.", "The remaining notes are on the crystal's structure and ground state.", "Tb is calculated as trivalent, with its 4f electrons held in the core, so their moment and levels are left out. Its PAW file is pslibrary's, regenerated with an added f projector that was set by agreement with VASP.", "Tb's filled 4f level can really lie above the anions' bands, and narrow the gap greatly.", "The gap in r²SCAN is usually too narrow, unless a real 4f level lies inside it.", "The ground state's values with spin–orbit coupling are our DFT code's without it, plus the changes that VASP finds in r²SCAN, since our DFT code can't add it with our PAW files that hold 4f electrons in the core."], "caution": "Some of these results are doubtful; see the notes after them.", "structure": {"cell": {"a": 5.95, "b": 6.109, "c": 10.355, "beta": 124.74}, "sites": [["Tb", "2a", 0, 0, 0], ["In", "2d", 0.5, 0, 0.5], ["Ac", "4e", 0.2635, 0.0475, 0.7505], ["O", "4e", 0.149, 0.0405, 0.2547], ["O", "4e", 0.263, 0.699, 0.0565], ["O", "4e", 0.3606, 0.2058, 0.0566]], "relaxed_in": "r²SCAN", "starting_structure": "a calculated one from the Alexandria database"}, "values": {"refractive_index_at_long_wavelengths": 2.0, "electronic_permittivity": 4.01, "refractive_index_at_589_nm": 2.04, "refractive_index_at_589_nm_by_polarisation": {"nearly perpendicular to the ab plane": 2.02, "along b": 2.04, "at 6° from a": 2.05}, "birefringence_at_long_wavelengths": 0.026, "birefringence_at_589_nm": 0.028, "abbe_number": 42, "onset_of_direct_absorption_at_1_per_μm_eV": 5.49, "onset_above_band_gap_eV": 0.42, "onset_of_direct_absorption_at_10_per_μm_eV": 6.17, "direct_absorption_at_589_nm_per_μm": 0, "efficiency_of_an_ideal_solar_cell_0.5_μm_thick_by_direct_absorption_percent": 0.0}, "ground_state": {"method": "r²SCAN", "program": "our DFT code", "energy_above_hull_meV_per_atom": 3, "magnetic_order_without_4f_moments": "none"}, "notes_on_the_results": {"notes": ["Every transition is moved up by 0.86 eV, which makes the least direct gap 5.46 eV, as in HSE06. The band gap in HSE06 is 5.07 eV, and without phonons nothing is absorbed between the two.", "The transition across r²SCAN's least direct gap, at Γ, is allowed: its Kane energy 2|p|²/m is 5.82 eV, as a mean over polarisations. That is summed over the 2 transitions within about 0.03 eV of the lowest. Another strong transition lies only 0.07 eV higher, and isn't counted.", "The polarisations' onsets lie close together: their spread, from where one reaches 1 per μm to where all do, is 0.07 eV.", "Up to 12 eV, the mean ε₂, smoothed by 0.1 eV, has a peak of 6.4 at 8.3 eV.", "Spin–orbit coupling, which is left out, narrows the least direct gap by an estimated 0.07 eV, and may move the onsets by as much.", "The onsets share the error of HSE06's gap. In our tests on crystals other than halides to which it gave 4 to 6 eV, HSE06 missed 14 measured band gaps by 0.4 eV on average, nearly always too narrow, and 28 edges of absorption by as much, either way."]}, "run_times": {"this_property": ["Our DFT code, HSE06 single point with band energies (20 atoms, 24 k-points, bands at 5 k-points): 5.1 min on 32 vCPUs (Intel Xeon).", "Our DFT code, r²SCAN single point with independent-particle optics, 2 runs (20 atoms, 60 k-points): 66 s (1 k-point for the optics, 98 empty bands) and 23 min (123 empty bands, k·p interpolation between the k-points) on 4 vCPUs (Intel Xeon).", "Together these used 4.3 vCPU-hours."]}}